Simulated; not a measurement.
{"formula": "GaAlP2S8", "space_group": "P222", "property": "Pockels effect", "method": {"name": "r²SCAN perturbation theory for χ⁽²⁾, the Raman tensors and the Born charges, and r²SCAN+rVV10 finite displacements for the vibrations at Γ, in a clamped cell at 0 K and at low optical frequency", "program": "The DFT code, with our own scripts for combining those by Veithen, Gonze and Ghosez's formula", "known_error": "In our tests on ten bulk crystals with gaps over 1.5 eV in r²SCAN, a main entry was typically 16% from the measured one and 0.6 to 1.3 times it, but three or four times off against films of AlN and GaN, and other entries were rougher."}, "notes": ["r is in Voigt's notation, with x, y and z along a, b and c. Symmetry gives the entries that aren't listed, and all change sign in the inverted crystal.", "Each largest value is over all polarisations of the light and directions of the field. The field's sense, which isn't given, is the one that makes r positive, and its parts' signs follow that.", "A field E changes the refractive index n by −n³rE/2.", "The remaining notes are on the crystal's structure and ground state.", "The gap in r²SCAN+rVV10 is typically 20 to 30% too narrow, by our tests."], "caution": "The crystal's structure or ground state is in some doubt; see the notes after the results.", "values": {"largest_r_pm_per_V": 0.33, "largest_n3r_pm_per_V": 2.42, "largest_n3r_over_the_permittivity_along_the_field_pm_per_V": 0.4, "of_the_largest_r": {"light_polarised": "at θ = 45° from z and φ = 0° from x", "field": "along b", "electrons_part_pm_per_V": 0.18, "ions_part_pm_per_V": 0.15, "clamped_permittivity_along_the_field": 6.07, "vibrations_that_give_most": [{"frequency_cm-1": 378, "part_pm_per_V": 0.41, "kinetic_energy": "71% on S, 19% on P and 10% on Ga"}, {"frequency_cm-1": 558, "part_pm_per_V": -0.24, "kinetic_energy": "60% on P and 35% on S"}, {"frequency_cm-1": 287, "part_pm_per_V": -0.2, "kinetic_energy": "53% on Ga and 42% on S"}]}, "r_pm_per_V": {"r52": 0.33, "r41": 0.17, "r63": -0.02}, "electrons_parts_pm_per_V": {"r52": 0.18, "r41": 0.17, "r63": 0.15}, "ions_parts_pm_per_V": {"r52": 0.15, "r41": 0.0, "r63": -0.17}, "refractive_indices_for_light_polarised": {"along a": 1.986, "along b": 2.074, "along c": 1.915}}, "structure": {"cell": {"a": 5.649, "b": 5.728, "c": 9.343}, "sites": [["Ga", "1a", 0, 0, 0], ["Al", "1f", 0.5, 0, 0.5], ["P", "1c", 0, 0.5, 0], ["P", "1d", 0, 0, 0.5], ["S", "4u", 0.2128, 0.2781, 0.1168], ["S", "4u", 0.2252, 0.2051, 0.6199]], "relaxed_in": "r²SCAN+rVV10", "starting_structure": "a calculated one, made by putting other elements into a structure from the Materials Project or the Crystallography Open Database and relaxing it with the learned potential PET-OMat"}, "ground_state": {"method": "r²SCAN+rVV10", "program": "dft", "energy_above_hull_meV_per_atom": 38, "magnetic_order": "none"}, "notes_on_the_results": {"notes": ["The electrons' response keeps r²SCAN's own gap, which is about 2.9 eV on its k-mesh, though a mesh can miss the band edges. The cell is clamped, as above its acoustic resonances, so the part that a piezoelectric strain adds is left out.", "The product n³r is largest for about the same light and field as r.", "The ratio of n³r to the clamped permittivity along the field is largest for about the same light and field as r.", "The remaining notes are on the crystal's structure and ground state.", "The crystal's relaxation moved far from the starting structure."]}, "run_times": {"this_property": ["r²SCAN DFPT Raman tensors and χ⁽²⁾ with their ground state (12 atoms, 48 k-points, further k-points of its own for the field's response): 54 s on 16 vCPUs (Intel Xeon).", "r²SCAN+rVV10 finite-difference Γ-point phonons with their ground state (12 atoms, 75 k-points): 77 s on 16 vCPUs (AMD EPYC).", "r²SCAN DFPT permittivity and Born charges with their ground state (12 atoms, 75 k-points, further k-points of its own for the field's response): 16 s on 16 vCPUs (AMD EPYC).", "Together these used 39 vCPU-minutes."]}}